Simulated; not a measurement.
{"formula": "NaMnAsO4", "space_group": "Pnma", "property": "refractive index and optical absorption", "method": {"name": "r²SCAN+U by independent particles, moved to HSE06's gap, without excitons, local fields, phonons or spin–orbit coupling", "program": "dft", "known_error": "We have no test on magnets, and in our tests on 54 other crystals with direct gaps over 1.2 eV, it missed the refractive index measured below the gap by 3% on average."}, "notes": ["In a magnet one shift for all transitions is crude, and those within an ion's own shell, which colour many such crystals, are missing.", "The onsets share the error of HSE06's gap. In our tests on eight chalcogenides of divalent manganese, HSE06 missed the measured gap by 0.3 eV on average, and was about 1 eV too narrow in the one oxide.", "The remaining notes are on the crystal's structure and ground state.", "In our tests on oxides of divalent Mn or Ni, the gap in r²SCAN with a U was mostly too narrow, by up to 1.8 eV.", "r²SCAN+U can choose the wrong magnetic order, or give one to a crystal that really has none."], "structure": {"cell": {"a": 10.846, "b": 6.384, "c": 5.165}, "sites": [["Na", "4a", 0, 0, 0], ["Mn", "4c", 0.2189, 0.25, 0.4929], ["As", "4c", 0.3963, 0.25, 0.9417], ["O", "4c", 0.0429, 0.25, 0.6718], ["O", "4c", 0.3902, 0.25, 0.2662], ["O", "8d", 0.1763, 0.5439, 0.2963]], "relaxed_in": "r²SCAN+U (U = 1.7 eV on Mn)", "starting_structure": "a measured one from the Crystallography Open Database"}, "values": {"refractive_index_at_long_wavelengths": 1.73, "electronic_permittivity": 2.99, "refractive_index_at_589_nm": 1.75, "refractive_index_at_589_nm_by_polarisation": {"along a": 1.76, "along b": 1.74, "along c": 1.77}, "birefringence_at_long_wavelengths": 0.027, "birefringence_at_589_nm": 0.026, "abbe_number": 41, "onset_of_direct_absorption_at_1_per_μm_eV": 4.27, "onset_above_band_gap_eV": 0.66, "onset_of_direct_absorption_at_10_per_μm_eV": 5.73, "direct_absorption_at_589_nm_per_μm": 0, "efficiency_of_an_ideal_solar_cell_0.5_μm_thick_by_direct_absorption_percent": 0.0}, "ground_state": {"method": "r²SCAN+U", "program": "dft", "energy_above_hull_meV_per_atom": 0, "magnetic_order": "antiferromagnetic"}, "notes_on_the_results": {"notes": ["Every transition is moved up by 1.05 eV, which makes the least direct gap 3.84 eV, as in HSE06. The band gap in HSE06 is 3.61 eV, and without phonons nothing is absorbed between the two.", "The transition across r²SCAN+U's least direct gap, at Γ, is weak: its Kane energy 2|p|²/m is 0.02 eV, as a mean over polarisations (0.05 along a, 0.00 along b and 0.00 along c). The first transition at that point whose mean Kane energy is 1 eV or more lies 2.03 eV higher.", "Direct absorption that is under 1 per μm, but can still matter in a thick piece, begins at the least direct gap of 3.84 eV.", "Some polarisation reaches 1 per μm at 4.06 eV, and at 4.63 eV all of them do, a spread of 0.57 eV. By axis, it is first reached at 4.34 eV along a, 4.06 eV along b and 4.63 eV along c.", "Up to 11 eV, the mean ε₂, smoothed by 0.1 eV, has a peak of 3.0 at 8.8 eV."]}, "run_times": {"this_property": ["HSE06 single point with band energies (28 atoms, 24 k-points, bands at 4 k-points, spin-polarised): 81 s on 16 vCPUs (AMD EPYC).", "r²SCAN+U single point with independent-particle optics (28 atoms, 108 k-points, 225 bands, k·p interpolation between the k-points, spin-polarised): 1.9 min on 16 vCPUs (AMD EPYC).", "r²SCAN+U single point with independent-particle optics (28 atoms, 108 k-points, 1 k-point for the optics, 63 empty bands, spin-polarised): 85 s on 16 vCPUs (AMD EPYC).", "Together these used 74 vCPU-minutes."]}}